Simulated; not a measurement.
{"formula": "ZrGe", "space_group": "Pnma", "property": "Seebeck coefficient against doping and temperature", "of": {"carriers": "holes"}, "method": {"name": "Boltzmann equation at a constant relaxation time, on HSE06's bands with spin–orbit coupling, as our own script fitted them to its levels and r²SCAN's", "program": "The DFT code and BoltzTraP2 26.3.1", "known_error": "In our tests on five undoped semimetals at 300 K, it had the wrong sign in two, and missed the measured coefficients by 8 to 79 μV/K, while it gave another, Fe₂VAl, a false gap of about 1 eV. Our only test on a doped crystal whose bands overlap by over 0.1 eV in r²SCAN was Cu₃SbSe₄, which is really a semiconductor, and there it missed measured coefficients by up to 370 μV/K."}, "notes": ["BoltzTraP2 interpolated the bands from 782 k-points that symmetry leaves distinct, and misses further points near the edges by about 15 meV.", "Each mass is that of one parabolic band with as many holes and the same conductivity or Seebeck coefficient. Those are of the holes alone, and count the undoped crystal's own among them.", "The values without an axis are for grains of all orientations side by side.", "While one sign of carrier conducts, the coefficient depends on how the relaxation time changes with energy, and not on its length. The second set of values has scattering in proportion to the density of states, which in doped crystals missed measurements by more, nearly always falling short, and sometimes had the wrong sign. Among undoped semimetals it had the measured sign in CoSi, NbP, NbAs and TaAs, but on r²SCAN's bands not in Fe₂VAl.", "Doping only moves the Fermi level in the static crystal's bands, which is crude at 10²¹ per cm³. Phonon drag and polarons are left out, and whether the crystal can be so doped or so heated isn't calculated."], "caution": "Some of these results are doubtful; see the notes after them.", "values": {"seebeck_coefficient_microvolt_per_K": null}, "structure": {"cell": {"a": 7.102, "b": 3.916, "c": 5.408}, "sites": [["Zr", "4c", 0.1773, 0.25, 0.1314], ["Ge", "4c", 0.0476, 0.25, 0.6532]], "relaxed_in": "r²SCAN", "starting_structure": "a calculated one from the Materials Project"}, "ground_state": {"method": "r²SCAN", "program": "dft", "energy_above_hull_meV_per_atom": 0, "magnetic_order": "none"}, "notes_on_the_results": {"notes": ["The interpolation misses further points near the edges by about 15 meV, which is more than our check allows. So the figures are only a guide, and aren't counted as this crystal's values.", "The bands are r²SCAN's, corrected by a fit to HSE06's own levels at 54 k-points. Near the edges the fit misses a point that is left out of it by about 15 meV, on average.", "The bands have an overlap of 0.63 eV, against an overlap of 0.58 eV in r²SCAN with spin–orbit coupling. A narrow gap or an overlap can change much with the method, and these results with it. HSE06 was made self-consistent on a thin k-mesh, which can widen a narrow gap by about 0.05 eV.", "Within 0.3 eV of their top, the valence bands have maxima at a point near k = (0, 0.16, 0.43) (4 valleys). Here k is in the reciprocal axes of the conventional cell. Valleys with a barrier of under 15 meV between them count as one.", "If the real crystal has a gap, even HSE06 may leave it too narrow or closed, since the structure was relaxed without one, which can move the bonds that set it.", "The undoped crystal's own electrons and holes change the coefficient by 10 μV/K or more up to 10²¹ per cm³ at 300 K, up to 10²¹ at 600 K and up to 10²¹ at 900 K, and the second set's often at heavier doping and lower temperature too. Those values, of which some even have their sign reversed, hang on the overlap, and on giving electrons and holes the same relaxation time.", "The undoped values hang on the overlap, and the coefficient above all on the assumption that electrons and holes have the same relaxation time.", "The highest power factor is sought among the dopings of 10¹⁷ to 10²¹ per cm³ that give the coefficient the carriers' own sign, and leave the Fermi level within 0.5 eV of the overlap. At 300, 600 and 900 K it is still rising at one of those limits. At 300, 600 and 900 K its coefficient is under 100 μV/K in size, so the carriers' own conduction of heat would leave a poor thermoelectric."]}, "run_times": {"this_property": ["r²SCAN+SOC single point with band energies, 12 runs (8 atoms, 360 k-points): from 21 s (bands at 12 k-points) to 1.7 min (bands at 90 k-points) on 16 vCPUs, summing to 10 min.", "Gaussian-process model of a hybrid's correction to the bands, 4 runs: 2 s each on 4 vCPUs (Intel Xeon), summing to 8 s.", "HSE06+SOC single point with band energies, 3 runs (8 atoms, 45 k-points, light settings): from 4.0 min (bands at 12 k-points) to 10 min (bands at 18 k-points) on 16 vCPUs, summing to 22 min.", "BoltzTraP2, band interpolation and Boltzmann transport (8 atoms, 11 bands, 782 irreducible k-points): 26 s on 4 vCPUs (Intel Xeon).", "BoltzTraP2, band interpolation and search for valleys (8 atoms, 11 bands, 782 irreducible k-points): 24 s on 4 vCPUs (Intel Xeon).", "Together these used 8.5 vCPU-hours."]}}